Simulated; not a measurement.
{"material": "amorphous Al₀.₉P₀.₁O₁.₆ on GaN", "family": "amorphous insulators on GaN and silicon carbide", "design": {"channel": "GaN", "host": "Al", "guest": "P", "share": 0.1, "nitrogen": 0}, "what": "one cell of amorphous Al₀.₉P₀.₁O₁.₆", "formula": "Al43O77P5", "method": "Quenched from the melt with the learned potential PET-MAD, which also gave the vibrations, and relaxed with its cell in r²SCAN (our DFT code). The gap with vibrations is from one snapshot, so its difference from the gap at rest is noisy. A gap is at Γ. It passes over one filled level for every 20 anions, and up to as many empty ones that are spread over fewer than ten atoms. Our DFT code is version 0.2.0, and VASP is version 6.6.1, in our patched build r10. PET-MAD gives forces in two ways, as the gradient of its energy and by a quicker direct prediction, which needn't agree with it. This cell was quenched with the gradient, and the glasses in the method's own check against measurements with the direct forces. The optical permittivity is from r²SCAN in VASP.", "check_against_measurements": {"summary": "Barriers for holes were compared with 18 photoemission values from three groups, mostly of simple oxides on GaN. A change of insulator within one group's values was 0.63 eV off, against 1.03 eV for predicting no change, but among the metal oxides alone it was hardly better than predicting no change. Barriers for electrons failed the same check (1.6 eV off, no better than no change), and oxynitrides, the interface's own dipole and the other properties are unchecked.", "properties": {"barrier for holes": {"bar": "missed, with an error in a change of 0.63 eV, where 0.5 was allowed and predicting no change gives 1.03", "least_change_taken_as_resolved": "0.65 eV"}}, "failed": {"barrier for electrons": "an error in a change of 1.63 eV, against a bar of 0.50 and 1.60 for predicting no change"}}, "known_limit": "Against 12 measured cases on GaN and SiC, ten of this method's conduction edges were within about 0.8 eV, as often high as low. MgO's was about 3 eV too low, and that of an oxide of Al and Ti 1.5 eV too high. So a change in the barrier for electrons between insulators was no better than predicting none.", "caveats": ["By our own rule, a cell is partly crystallised if its cations' strongest Bragg peak is over half a perfect crystal's. Glassy ones have 0.15 to 0.4 of it, and some lie between.", "The hybrid's gaps of these glasses can miss those of real films by about 2 eV either way. Silica's is 9.9 eV against a measured 8.9 (Afanas'ev and Stesmans, 2000), and MgO's barriers on GaN are 2.3 eV for holes and 0.1 for electrons, against a measured 1.2 and 2.8 (Supardan and colleagues, 2019)."], "quench_ps": 13.8, "partly_crystallised": false, "density_g_cm3": 2.733, "optical_permittivity_zz": 2.496, "gap_ev": {"r2scan": 4.556, "hse06": 5.647, "dielectric_dependent_pbe0": 7.918, "dielectric_dependent_pbe0_with_vibrations": 7.785}, "cations": {"Al": {"anions_around": 4.442, "median_bond_angstrom": 1.803}, "P": {"anions_around": 4.0, "median_bond_angstrom": 1.523}}, "largest_force_left_ev_angstrom": 0.05, "structure_from_learned_potential": {"lattice_angstrom": [[11.58, 0.0, 0.0], [0.0, 11.58, 0.0], [0.0, 0.0, 11.58]], "sites_fractional": [["O", 0.2321, 0.2877, 0.3155], ["O", 0.2792, 0.1958, 0.8569], ["O", 0.8541, 0.7729, 0.2064], ["O", 0.2824, 0.4507, 0.7259], ["Al", 0.519, 0.0842, 0.5477], ["P", 0.4722, 0.0945, 0.3107], ["Al", 0.6966, 0.8425, 0.4919], ["Al", 0.989, 0.9113, 0.0093], ["O", 0.5539, 0.7904, 0.5279], ["O", 0.1174, 0.4371, 0.4099], ["Al", 0.8479, 0.016, 0.826], ["P", 0.4958, 0.0675, 0.9668], ["P", 0.497, 0.6791, 0.4873], ["O", 0.4158, 0.5843, 0.878], ["O", 0.363, 0.4285, 0.4825], ["O", 0.0735, 0.3021, 0.7475], ["O", 0.3812, 0.6641, 0.5482], ["Al", 0.0783, 0.6166, 0.7011], ["Al", 0.0374, 0.0348, 0.501], ["Al", 0.0419, 0.5404, 0.4864], ["O", 0.0468, 0.5616, 0.85], ["Al", 0.9468, 0.6754, 0.135], ["Al", 0.8459, 0.2807, 0.888], ["Al", 0.0578, 0.0471, 0.2367], ["O", 0.2773, 0.9878, 0.7797], ["Al", 0.6105, 0.5194, 0.6574], ["Al", 0.3526, 0.686, 0.2738], ["Al", 0.7184, 0.9597, 0.0736], ["O", 0.637, 0.6424, 0.1751], ["O", 0.9791, 0.9929, 0.3567], ["O", 0.6004, 0.9883, 0.9764], ["O", 0.9322, 0.9144, 0.7584], ["O", 0.4156, 0.9776, 0.3408], ["Al", 0.6333, 0.1655, 0.7747], ["O", 0.0502, 0.1939, 0.204], ["O", 0.269, 0.7854, 0.3686], ["O", 0.968, 0.7213, 0.6927], ["O", 0.4975, 0.1091, 0.832], ["Al", 0.7029, 0.5077, 0.1712], ["P", 0.5007, 0.6779, 0.843], ["O", 0.7559, 0.9051, 0.357], ["O", 0.2092, 0.0329, 0.2422], ["O", 0.4799, 0.676, 0.3571], ["Al", 0.235, 0.9923, 0.6184], ["Al", 0.0314, 0.4092, 0.8599], ["Al", 0.5421, 0.7391, 0.0976], ["Al", 0.2238, 0.3094, 0.7576], ["O", 0.0399, 0.1879, 0.438], ["Al", 0.8857, 0.4747, 0.294], ["O", 0.2102, 0.5905, 0.011], ["O", 0.2142, 0.8251, 0.9144], ["O", 0.86, 0.5429, 0.1558], ["O", 0.4863, 0.1623, 0.4225], ["O", 0.1952, 0.3931, 0.9097], ["O", 0.8749, 0.4048, 0.8073], ["O", 0.9209, 0.3356, 0.3371], ["O", 0.6411, 0.9905, 0.521], ["O", 0.5251, 0.4047, 0.6821], ["Al", 0.2293, 0.9792, 0.9252], ["O", 0.4032, 0.7423, 0.1475], ["Al", 0.2684, 0.4278, 0.3726], ["Al", 0.8941, 0.2342, 0.4539], ["Al", 0.3048, 0.2957, 0.9674], ["O", 0.8995, 0.0857, 0.5844], ["O", 0.5899, 0.0714, 0.2575], ["O", 0.4042, 0.162, 0.2226], ["O", 0.6419, 0.8494, 0.1482], ["Al", 0.0758, 0.3018, 0.3327], ["O", 0.73, 0.4777, 0.3219], ["O", 0.9071, 0.5612, 0.4192], ["O", 0.8392, 0.9572, 0.97], ["O", 0.9052, 0.1581, 0.8167], ["O", 0.392, 0.0421, 0.6152], ["O", 0.5787, 0.5759, 0.5157], ["Al", 0.2737, 0.5311, 0.863], ["O", 0.0035, 0.5013, 0.6288], ["O", 0.7966, 0.0266, 0.1891], ["O", 0.566, 0.7205, 0.95], ["Al", 0.2566, 0.1797, 0.2151], ["Al", 0.2855, 0.806, 0.7756], ["O", 0.4347, 0.7802, 0.7896], ["O", 0.3311, 0.2499, 0.6608], ["Al", 0.1677, 0.5465, 0.1558], ["O", 0.6587, 0.3999, 0.082], ["O", 0.891, 0.2943, 0.5954], ["O", 0.0903, 0.0125, 0.9642], ["O", 0.7204, 0.708, 0.4036], ["O", 0.9985, 0.7529, 0.0028], ["Al", 0.888, 0.9121, 0.2628], ["Al", 0.0755, 0.2914, 0.0883], ["O", 0.3777, 0.0146, 0.9889], ["Al", 0.9908, 0.1836, 0.6817], ["Al", 0.3608, 0.1224, 0.7472], ["Al", 0.7437, 0.5649, 0.4509], ["Al", 0.7448, 0.0891, 0.5827], ["O", 0.6137, 0.1797, 0.6259], ["O", 0.1092, 0.0869, 0.642], ["O", 0.2833, 0.5457, 0.2648], ["Al", 0.2687, 0.9403, 0.3512], ["Al", 0.3883, 0.3911, 0.6235], ["O", 0.7667, 0.1545, 0.426], ["O", 0.0095, 0.8844, 0.5562], ["Al", 0.5732, 0.3175, 0.9955], ["O", 0.2234, 0.2376, 0.0788], ["O", 0.0716, 0.6472, 0.2067], ["O", 0.9723, 0.3163, 0.9781], ["O", 0.4348, 0.3634, 0.9628], ["O", 0.524, 0.1741, 0.036], ["Al", 0.8748, 0.4301, 0.6579], ["Al", 0.1248, 0.6909, 0.9308], ["O", 0.5913, 0.632, 0.7573], ["O", 0.0907, 0.4145, 0.1724], ["O", 0.2465, 0.8379, 0.6299], ["Al", 0.7225, 0.0536, 0.323], ["O", 0.6884, 0.2583, 0.8865], ["O", 0.725, 0.048, 0.7458], ["Al", 0.249, 0.7366, 0.5178], ["Al", 0.7099, 0.7567, 0.2574], ["P", 0.9287, 0.8385, 0.6483], ["O", 0.2094, 0.6635, 0.7832], ["O", 0.1363, 0.6432, 0.5465], ["O", 0.0008, 0.9331, 0.1572], ["O", 0.8036, 0.8312, 0.6021], ["O", 0.1935, 0.9917, 0.4691], ["O", 0.7548, 0.5043, 0.5997]]}, "structure_after_r2scan": {"lattice_angstrom": [[11.448, -0.144, 0.005], [-0.144, 11.696, 0.099], [0.005, 0.099, 11.559]], "sites_fractional": [["O", 0.2334, 0.2923, 0.3151], ["O", 0.2808, 0.1989, 0.8572], ["O", 0.8551, 0.7703, 0.2111], ["O", 0.2842, 0.4523, 0.7231], ["Al", 0.5218, 0.084, 0.5478], ["P", 0.4762, 0.0987, 0.3099], ["Al", 0.6958, 0.8425, 0.4931], ["Al", 0.9889, 0.9067, 0.0111], ["O", 0.552, 0.7893, 0.5282], ["O", 0.1183, 0.4386, 0.4105], ["Al", 0.8489, 0.0114, 0.8271], ["P", 0.4941, 0.067, 0.9676], ["P", 0.4943, 0.6788, 0.4878], ["O", 0.4144, 0.5875, 0.8791], ["O", 0.3679, 0.4307, 0.4809], ["O", 0.0737, 0.3018, 0.7454], ["O", 0.3758, 0.6637, 0.5472], ["Al", 0.0753, 0.6179, 0.6993], ["Al", 0.0377, 0.0376, 0.5003], ["Al", 0.0428, 0.5401, 0.4851], ["O", 0.0458, 0.5589, 0.8485], ["Al", 0.9469, 0.6751, 0.1389], ["Al", 0.8479, 0.2745, 0.8881], ["Al", 0.0558, 0.0499, 0.2338], ["O", 0.2769, 0.9885, 0.7796], ["Al", 0.6106, 0.522, 0.6609], ["Al", 0.3502, 0.69, 0.2734], ["Al", 0.7186, 0.9574, 0.074], ["O", 0.6342, 0.6393, 0.1747], ["O", 0.9781, 0.995, 0.3565], ["O", 0.6001, 0.9915, 0.9796], ["O", 0.9321, 0.9112, 0.7607], ["O", 0.4152, 0.9828, 0.3403], ["Al", 0.6361, 0.1589, 0.7762], ["O", 0.046, 0.1956, 0.2033], ["O", 0.2686, 0.7897, 0.3669], ["O", 0.9664, 0.7213, 0.6939], ["O", 0.4961, 0.1073, 0.8321], ["Al", 0.6989, 0.5062, 0.1722], ["P", 0.5019, 0.6809, 0.8423], ["O", 0.7535, 0.9047, 0.3574], ["O", 0.2087, 0.0396, 0.2419], ["O", 0.4786, 0.6782, 0.357], ["Al", 0.2351, 0.9936, 0.6173], ["Al", 0.0316, 0.4075, 0.8567], ["Al", 0.5418, 0.7367, 0.0963], ["Al", 0.2254, 0.311, 0.7572], ["O", 0.04, 0.1909, 0.4374], ["Al", 0.8812, 0.4739, 0.2963], ["O", 0.2075, 0.5886, 0.0094], ["O", 0.2134, 0.8219, 0.9121], ["O", 0.8582, 0.5435, 0.1584], ["O", 0.4954, 0.1631, 0.4216], ["O", 0.1962, 0.3929, 0.9076], ["O", 0.874, 0.3985, 0.8051], ["O", 0.9186, 0.3368, 0.3369], ["O", 0.6402, 0.9883, 0.524], ["O", 0.5267, 0.4046, 0.6858], ["Al", 0.2293, 0.9738, 0.9247], ["O", 0.4015, 0.7433, 0.145], ["Al", 0.2705, 0.4302, 0.3728], ["Al", 0.8938, 0.2342, 0.4535], ["Al", 0.3074, 0.2975, 0.9667], ["O", 0.9013, 0.0847, 0.5864], ["O", 0.5927, 0.0739, 0.254], ["O", 0.4083, 0.1698, 0.2248], ["O", 0.6424, 0.8456, 0.1491], ["Al", 0.0751, 0.3054, 0.3296], ["O", 0.7245, 0.4777, 0.3245], ["O", 0.9062, 0.5598, 0.4188], ["O", 0.839, 0.9513, 0.9711], ["O", 0.9064, 0.1542, 0.8175], ["O", 0.3908, 0.0484, 0.6145], ["O", 0.5748, 0.5773, 0.5189], ["Al", 0.2714, 0.5324, 0.8588], ["O", 0.0027, 0.5007, 0.6283], ["O", 0.7993, 0.0244, 0.1873], ["O", 0.5692, 0.7229, 0.9486], ["Al", 0.2596, 0.1855, 0.2173], ["Al", 0.2866, 0.8066, 0.7741], ["O", 0.4372, 0.7821, 0.7876], ["O", 0.3304, 0.2529, 0.6594], ["Al", 0.1677, 0.5464, 0.1554], ["O", 0.6609, 0.3966, 0.084], ["O", 0.8879, 0.2924, 0.5941], ["O", 0.0907, 0.008, 0.9625], ["O", 0.7206, 0.7072, 0.4062], ["O", 0.9974, 0.7503, 0.0045], ["Al", 0.8879, 0.9098, 0.2648], ["Al", 0.0762, 0.2933, 0.088], ["O", 0.3753, 0.0107, 0.991], ["Al", 0.993, 0.1819, 0.6812], ["Al", 0.3584, 0.1259, 0.7462], ["Al", 0.7417, 0.5646, 0.4519], ["Al", 0.7463, 0.0858, 0.5844], ["O", 0.619, 0.1776, 0.627], ["O", 0.1124, 0.0887, 0.641], ["O", 0.2839, 0.5483, 0.2646], ["Al", 0.2667, 0.944, 0.3492], ["Al", 0.3903, 0.3925, 0.6223], ["O", 0.7682, 0.1501, 0.4252], ["O", 0.0098, 0.8868, 0.5581], ["Al", 0.5758, 0.3151, 0.9953], ["O", 0.2247, 0.2417, 0.0804], ["O", 0.0739, 0.6458, 0.2077], ["O", 0.973, 0.3142, 0.9771], ["O", 0.4395, 0.3654, 0.9627], ["O", 0.5196, 0.1736, 0.035], ["Al", 0.8725, 0.4258, 0.6558], ["Al", 0.1226, 0.6884, 0.9299], ["O", 0.5921, 0.6349, 0.7571], ["O", 0.0909, 0.4134, 0.1736], ["O", 0.249, 0.8405, 0.6284], ["Al", 0.7255, 0.0523, 0.3207], ["O", 0.6899, 0.2513, 0.8885], ["O", 0.7243, 0.0421, 0.748], ["Al", 0.2477, 0.7414, 0.5169], ["Al", 0.7079, 0.7523, 0.2589], ["P", 0.928, 0.8381, 0.6504], ["O", 0.2093, 0.6642, 0.78], ["O", 0.1324, 0.6476, 0.5443], ["O", 0.0025, 0.9314, 0.1586], ["O", 0.8017, 0.83, 0.6046], ["O", 0.1932, 0.9931, 0.4679], ["O", 0.754, 0.5044, 0.6005]]}, "run_times": ["r²SCAN and HSE06 on the channel's crystal in our DFT code (4 atoms): 11 s on 16 vCPUs (Intel Xeon).", "melt and quench of the insulator on the channel with PET-MAD, 10 runs (307 atoms): 667 to 1,964 s each on 16 vCPUs (AMD EPYC, Intel Xeon).", "r²SCAN relaxation of the stack in our DFT code, 10 runs (397 atoms): 313 to 901 s each on 16 vCPUs (AMD EPYC, Intel Xeon).", "melt, quench and vibrations of the glass with PET-MAD, on its energy's gradient, 6 runs (125 atoms): 3,792 to 4,442 s each on 4 vCPUs (AMD EPYC).", "r²SCAN relaxation of the glass in our DFT code, 6 runs (125 atoms): 90 to 235 s each on 16 vCPUs (AMD EPYC, Intel Xeon).", "levels of the glass in our DFT code, once with HSE06 and twice with dielectric-dependent PBE0, 6 runs (125 atoms): 140 to 369 s each on 16 vCPUs (AMD EPYC, Intel Xeon)."]}